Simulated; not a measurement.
{"material": "amorphous Sb₄₈In₂₀Se₃₂", "family": "infrared chalcogenide glasses", "design": {"base": "Sb", "second": "In", "second_percent": 20, "third": "Se", "third_percent": 32, "fourth": null, "fourth_percent": 0}, "nominal_atomic_percent": {"In": 20.0, "Sb": 48.0, "Se": 32.0}, "method": "One cell of this glass, which learned potentials quenched from the melt and DFT then relaxed. One cell's values scatter about the glass's. The melts were cooled under a load, which was chosen to bring six trial glasses near their measured densities. So fast a quench leaves more disorder than a real glass has, and the composition may really crystallise or unmix. VASP then calculated the cells in r²SCAN+rVV10 at one k-point, without spin. A cell counts as relaxed if no force is over 0.15 eV/Å. A learned potential proposes how the ions follow a strain or a field, and directions in which it slides are pinned. That can leave one cell's modulus a fifth too high. The moduli are Voigt's averages, an upper bound. Neighbours are counted within 0.4 Å of the sum of their covalent radii but not across four-membered rings, and their means are over the atoms. The mean bond length averages each kind of bond's median. The formation energy is from the elements' crystals and molecules, whose runs had their own cutoff and k-meshes, with no correction. The electrons' responses are plain r²SCAN's. The spectrum is of independent electrons on a finer mesh, with the empty bands raised by HSE06's shift. Tauc's line is fitted where α is 100,000 to 400,000 per cm. The index is at 1550 nm, from that spectrum alone. The index leaves out the defects' absorption, below the Tauc gap or under 0.25 eV in r²SCAN. A nearly gapless cell's index can be a fifth from the others'.", "check_against_measurements": {"summary": "Against measurements on chalcogenide films and glasses, this method's mean error, and its root-mean-square error in a change, were: density 3% low and 4% (32 cases, and 1 with no value); Young's modulus 14% low and 20% (32 cases); index 7% high and 11% (18 cases); dielectric constant κ 4% high and 24% (8 cases, and 2 with no value); Tauc gap 22% low and 29% (27 cases). Over amorphous materials of all sorts, they were 1% high and 2% for 50 bond lengths, and 1% high and 13% for 53 coordination numbers. Between like materials the Tauc gap did no better than predicting no change. There were too few cases to judge dielectric constant κ. No formation energy or thermal conductivity was compared.", "properties": {"density": {"bar": "met", "least_change_taken_as_resolved": "10%"}, "Young's modulus": {"bar": "missed, with an error in a change of 20%, against a bar of 13% and 44% for predicting no change", "least_change_taken_as_resolved": "22%"}, "refractive index": {"bar": "missed, with an error in a change of 11%, against a bar of 3.5% and 22% for predicting no change", "least_change_taken_as_resolved": "13%"}, "mean bond length": {"bar": "missed, with an error in a change of 2.7% among films, against a bar of 2% and 22% for predicting no change", "least_change_taken_as_resolved": "4%"}, "mean coordination number": {"bar": "missed, with an error in a change of 13% (15% among films), against a bar of 10% and 69% for predicting no change", "least_change_taken_as_resolved": "17%"}}, "failed": {"Tauc gap, between like materials": "an error in a change of 29%, against a bar of 9% and 24% for predicting no change"}}, "atoms_in_the_cell": {"In": 20, "Sb": 48, "Se": 32}, "density_g_per_cm3": 5.978, "youngs_modulus_gpa": 30.519, "mean_coordination": 3.44, "mean_bond_length_angstrom": 2.822, "formation_energy_ev_per_atom": -0.187, "refractive_index": 5.145, "bulk_modulus_gpa": 24.34, "shear_modulus_gpa": 11.82, "hse06_gap_between_levels_at_gamma_ev": 0.404, "failures": ["It gave no response to a field. Its gap in r²SCAN is under 0.25 eV, which is too narrow for a finite field."], "structure_from_the_learned_potential": {"cubic_cell_side_angstrom": 14.232, "positions_angstrom": {"In": [[7.11, 13.013, 2.054], [3.193, 4.52, 0.396], [11.847, 1.403, 12.707], [7.67, 11.809, 9.131], [13.547, 3.546, 4.521], [13.422, 7.12, 6.88], [3.868, 2.029, 3.459], [13.361, 4.398, 0.796], [1.315, 8.169, 0.593], [0.189, 12.079, 0.798], [2.23, 0.678, 13.784], [9.265, 0.019, 12.461], [5.928, 1.629, 14.039], [1.655, 4.565, 12.291], [9.297, 5.125, 11.678], [1.199, 10.274, 4.174], [11.888, 8.023, 1.372], [6.452, 6.016, 13.9], [5.441, 11.971, 12.506], [10.926, 11.607, 1.461]], "Sb": [[10.193, 11.873, 5.497], [11.347, 8.667, 11.846], [13.866, 6.862, 9.635], [8.238, 13.566, 6.735], [6.534, 1.707, 8.7], [2.191, 6.217, 3.741], [11.873, 11.088, 8.254], [6.968, 7.571, 6.247], [11.019, 2.529, 6.192], [14.001, 9.662, 10.287], [0.62, 13.358, 8.243], [13.106, 0.726, 9.898], [1.979, 3.191, 9.743], [9.148, 5.982, 5.244], [2.077, 9.438, 12.145], [9.011, 10.247, 11.59], [8.014, 8.999, 1.123], [13.692, 3.107, 8.388], [0.528, 1.346, 6.305], [3.629, 4.724, 7.938], [5.477, 4.047, 10.192], [3.621, 12.735, 3.083], [7.342, 10.312, 5.352], [2.783, 0.14, 9.817], [5.375, 9.628, 8.917], [12.574, 13.603, 4.979], [3.229, 2.269, 6.272], [11.136, 7.978, 5.51], [9.997, 8.974, 7.923], [3.14, 7.729, 8.455], [10.1, 3.102, 2.389], [8.54, 1.58, 4.941], [7.77, 6.307, 2.159], [3.574, 11.367, 10.469], [10.958, 6.873, 9.626], [5.585, 7.335, 3.753], [6.918, 3.416, 6.449], [3.306, 7.039, 11.223], [6.064, 10.418, 2.808], [1.636, 10.323, 8.211], [4.494, 0.014, 7.501], [10.709, 0.447, 8.216], [9.291, 4.412, 7.759], [4.678, 10.907, 6.379], [9.26, 2.105, 10.023], [6.076, 7.917, 11.741], [12.402, 1.307, 2.81], [9.902, 7.09, 13.712]], "Se": [[5.697, 0.107, 4.03], [2.059, 12.685, 5.189], [11.336, 3.587, 10.862], [1.377, 4.012, 2.457], [5.425, 9.617, 13.645], [8.995, 11.78, 13.727], [0.121, 2.439, 13.375], [12.666, 10.246, 14.145], [14.033, 6.362, 13.396], [8.268, 0.863, 0.686], [7.424, 5.752, 9.638], [1.134, 12.847, 12.717], [6.95, 13.631, 11.146], [3.638, 7.026, 1.157], [9.552, 13.132, 3.172], [10.054, 9.383, 2.765], [12.321, 13.944, 0.697], [5.234, 3.365, 1.685], [11.856, 5.089, 2.986], [13.16, 11.666, 3.29], [1.955, 0.515, 2.208], [10.338, 12.189, 10.201], [10.901, 3.543, 14.187], [7.279, 3.737, 12.764], [2.219, 10.618, 1.682], [3.277, 8.89, 5.318], [14.068, 7.912, 2.837], [3.993, 1.909, 12.329], [4.872, 13.388, 0.375], [4.401, 5.154, 4.637], [13.979, 9.766, 6.436], [0.834, 5.276, 5.939]]}}, "structure_relaxed_by_dft": {"cubic_cell_side_angstrom": 14.363, "positions_angstrom": {"In": [[7.239, 13.3, 2.101], [3.122, 4.436, 0.305], [12.035, 1.397, 12.858], [7.734, 12.329, 9.226], [13.734, 3.688, 4.7], [13.526, 7.106, 6.825], [3.765, 2.143, 3.365], [13.494, 4.288, 0.806], [1.212, 8.288, 0.436], [0.282, 12.285, 1.014], [2.261, 0.543, 13.788], [9.448, 0.042, 12.575], [5.983, 1.62, 14.068], [1.616, 4.576, 12.352], [9.331, 5.323, 11.694], [1.38, 10.442, 4.344], [11.971, 8.07, 1.498], [6.299, 6.174, 14.067], [5.417, 12.074, 12.62], [11.127, 11.754, 1.691]], "Sb": [[10.058, 11.839, 5.633], [11.9, 8.777, 12.12], [13.889, 6.862, 9.631], [7.801, 13.386, 6.551], [6.444, 1.92, 9.012], [2.29, 6.266, 3.657], [11.693, 11.085, 8.227], [7.026, 7.375, 6.193], [10.988, 2.405, 6.302], [14.27, 9.697, 10.23], [0.455, 13.312, 8.335], [13.048, 0.585, 9.939], [1.768, 3.149, 9.834], [9.268, 5.855, 5.231], [2.083, 9.557, 12.19], [9.395, 10.096, 12.013], [8.054, 9.254, 1.055], [13.603, 3.013, 8.475], [0.312, 1.123, 6.404], [3.559, 4.609, 8.176], [5.517, 4.233, 10.561], [3.681, 12.894, 3.09], [7.558, 10.11, 5.296], [2.66, 0.074, 9.783], [5.727, 10.217, 9.016], [12.366, 14.087, 4.897], [2.978, 2.396, 6.174], [11.187, 7.955, 5.52], [9.942, 8.867, 7.916], [3.666, 7.548, 8.574], [10.338, 3.133, 2.483], [8.395, 1.566, 5.228], [7.899, 6.526, 1.987], [3.629, 11.586, 10.489], [11.054, 7.083, 9.882], [5.63, 7.401, 3.65], [6.943, 3.545, 6.745], [3.312, 7.108, 11.351], [6.2, 10.656, 2.815], [1.912, 9.859, 8.113], [4.44, 0.33, 7.546], [10.575, 0.426, 8.41], [9.466, 4.512, 7.796], [5.07, 11.179, 6.339], [9.279, 2.146, 10.332], [6.053, 8.013, 11.864], [12.78, 1.506, 2.644], [10.065, 7.252, 13.81]], "Se": [[5.717, 0.302, 3.964], [2.176, 12.857, 5.261], [11.389, 3.58, 11.063], [1.439, 4.002, 2.485], [5.446, 9.736, 13.805], [9.335, 11.922, 13.878], [0.192, 2.372, 13.434], [12.897, 10.321, 0.124], [14.152, 6.244, 13.495], [8.348, 0.912, 0.593], [7.34, 5.986, 9.758], [1.091, 12.795, 12.893], [7.051, 13.761, 11.381], [3.641, 6.963, 0.922], [9.691, 13.403, 3.324], [10.105, 9.5, 2.821], [12.426, 14.082, 0.773], [5.253, 3.39, 1.536], [12.018, 5.166, 3.004], [13.343, 11.971, 3.483], [1.893, 0.382, 2.09], [10.233, 12.042, 10.231], [10.981, 3.562, 14.357], [7.322, 3.889, 12.882], [2.292, 10.674, 1.839], [3.554, 9.124, 5.504], [14.248, 7.894, 2.78], [4.06, 1.758, 12.314], [4.954, 13.504, 0.406], [4.5, 5.192, 4.574], [14.23, 9.719, 6.423], [1.058, 5.481, 5.949]]}}, "run_times": ["melt and quench on a learned NEP in LAMMPS, and an anneal on PET-MAD-S 1.6, 6 runs (100 atoms): 718 to 1,054 s each on 4 vCPUs (Intel Xeon).", "r²SCAN+rVV10 relaxation in VASP, 6 runs (100 atoms): 531 to 1,850 s each on 16 vCPUs (AMD EPYC).", "a step, with no result, 4 runs: 90 to 140 s each on 16 vCPUs (AMD EPYC).", "r²SCAN+rVV10 elastic constants in VASP, 6 runs (100 atoms): 503 to 1,345 s each on 16 vCPUs (AMD EPYC, Intel Xeon).", "HSE06 levels in VASP, 4 runs (100 atoms): 192 to 350 s each on 16 vCPUs (AMD EPYC).", "r²SCAN optical spectrum in VASP, 4 runs (100 atoms): 509 to 603 s each on 16 vCPUs (AMD EPYC)."]}